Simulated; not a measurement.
{"formula": "MnAuAl2", "space_group": "P4/mmm", "property": "electric field gradients and quadrupole couplings", "method": {"name": "r²SCAN", "program": "dft", "known_error": "These runs use the DFT code's usual PAW data, as the ground state did."}, "notes": ["The gradients are for atoms at rest. Vzz is the tensor's principal value of largest size. A coupling is the size of eQVzz/h, for the isotope's tabulated quadrupole moment Q (Stone, IAEA, INDC(NDS)-0833, 2021).", "Spin–orbit coupling is left out, which can move the gradients at and beside Au. In our tests it moved some heavy elements' by next to nothing, and Bi's in Bi₂Se₃ by over half.", "The gradients are those of the magnetic state, whose order, uneven filling of the orbitals or slight distortion can give a site a gradient or an asymmetry that the structure's symmetry forbids. Where it makes a site's atoms differ, the largest is given. An NQR line leaves out the hyperfine field of that order, which would split it.", "The remaining notes are on the crystal's structure and ground state.", "r²SCAN can give a metal moments that are too large, or that the real one lacks, and can choose the wrong order."], "caution": "Some of these results are doubtful; see the notes after them.", "values": {"sites": {"Mn": {"Vzz_1e21_V_per_m2": -0.62, "asymmetry": 0.0, "isotope": "55Mn", "quadrupole_coupling_size_MHz": 4.96, "highest_NQR_line_MHz": 1.49}, "Au": {"Vzz_1e21_V_per_m2": 13.1, "asymmetry": 0.0, "Vzz_axis": "along c", "isotope": "197Au", "quadrupole_coupling_size_MHz": 173, "highest_NQR_line_MHz": 86.5}, "Al": {"Vzz_1e21_V_per_m2": 1.18, "asymmetry": 0.39, "isotope": "27Al", "quadrupole_coupling_size_MHz": 4.18, "highest_NQR_line_MHz": 1.22}}}, "structure": {"cell": {"a": 4.01, "c": 3.718}, "sites": [["Mn", "1a", 0, 0, 0], ["Au", "1c", 0.5, 0.5, 0], ["Al", "2e", 0, 0.5, 0.5]], "relaxed_in": "r²SCAN", "starting_structure": "a calculated one from the Alexandria database"}, "ground_state": {"method": "r²SCAN", "program": "dft", "energy_above_hull_meV_per_atom": 68, "magnetic_order": "ferromagnetic"}, "notes_on_the_results": {"notes": ["By Löwdin's projections in the DFT code, Au's d orbitals hold 9.54 electrons, and dxy + dx²−y² − (dxz + dyz)/2 − dz² is −0.01, with z along the axis of Vzz. These counts move charge from anions to cations, so they compare only between sites with like neighbours, and to about 0.03 electron. A positive imbalance makes Vzz more positive, but uneven p orbitals, which aren't counted, often outweigh it.", "The gradient at Au is less sure than the known error says. Those of linear gold(I) were 11 to 38% too small, and those of square-planar gold(III) up to 1.9 mm/s off, most of all where the measured one is near zero.", "At Mn and Al, a coarser mesh of k-points may change the gradient by up to a quarter, or by 0.04 × 10²¹ V/m² where it is small."]}, "run_times": {"this_property": ["r²SCAN single point with electric field gradients (4 atoms, 16,464 k-points, spin-polarised): 2.2 min on 4 vCPUs (Intel Xeon).", "r²SCAN single point with electric field gradients on a coarser k-mesh as a check (4 atoms, 6,400 k-points, spin-polarised): 45 s on 4 vCPUs (Intel Xeon).", "r²SCAN single point (4 atoms, 3,456 k-points, spin-polarised): 50 s on 4 vCPUs (AMD EPYC).", "Together these used 15 vCPU-minutes."]}}